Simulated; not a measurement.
{"step": "HN(CH3)2* → N(CH3)2* + H*", "covered_by": "N(CH3)2*, 3 in the cell, or 2.4 a nm²", "face": "tetragonal MoSi₂(112)", "about": "Part of a network of reactions for the thermal atomic layer deposition of MoSi2 on itself. The slab was cut from the crystal at rev-vdW-DF2's lattice (a = 3.215, c = 7.867 Å), and is 8.3 Å thick, with its lowest 57% of atoms held and Si outermost. In rev-vdW-DF2 it had the lowest surface energy of 19 endings of 9 low-index faces that aren't polar, each in its smallest cell, at chemical potentials midway between those of the film's equilibria with its two neighbouring solids. In rev-vdW-DF2's tests of this slab with Cl, CO and an adatom, a finer k-mesh than the energies' moved an energy of adsorption by up to 0.02 eV (1.8%), a wider cell (where the site was the same) by 0.03 eV (2.3%), and more held layers by 0.09 eV (7.4%), where the percentages are of those energies' mean size. Its outer atoms shift off their symmetric places, in patterns that lie within 0.02 eV a cell of one another. The film is taken to be this form of the crystal, though it may grow in another, or be amorphous.", "method": "Plane-wave PAW DFT in our DFT code. rev-vdW-DF2 made the structures and vibrations, from starts that learned potentials proposed, and r²SCAN+rVV10, optB88-vdW and RPBE are single points on those structures. optB88-vdW is close kin to rev-vdW-DF2, so their agreement shows little. RPBE has no dispersion, so it binds large fragments too weakly, to the slab and to each other. A star marks what is adsorbed. Energies are electronic, with no zero-point energy unless they say so. PET-MAD ran with D3 dispersion. The slab is Mo24Si60, with its lowest 48 atoms held, in a cell of 1.24 nm² by 25 Å, with a dipole correction. Its k-mesh is 2×2 shifted for structures and 3×3 for energies, which are extrapolated from a Gaussian smearing of 0.2 eV. Each energy had a search for lower electronic states. rev-vdW-DF2's also tested for a magnet, and the other methods have spin only where it found one. In a bond or a structure the slab's atoms are marked (s) and the layer's (l), and z is from the slab's highest atom under the layer alone. Atoms count as bonded within 1.22 times the sum of their covalent radii plus 0.1 Å, and hollows of different stacking aren't told apart. Wavenumbers are with the slab held still, so by the reduced mass the stretch of a bond to one of its atoms is too low, by up to about half where that atom is much the lighter. The layer is held still too, so the stretch of a heavy atom's bond to one of its light atoms can be several times too low. The layer's copies are spectators, and whatever the equation names is added to them. Every structure has that same count, which stay whole on the slab but are arranged anew, and its energy is taken against the layer alone, as its own search arranged it, which needn't be the lowest way. What is added can squeeze the spectators into the rest of a small cell, which can cost more than on a wide face at this coverage. Only a metal atom that is added, bare or in a complex, may bond to spectators, and not if one of its ligands is their like. Any other bond to one counts as another species, and so as another step. Whether such a layer would form, or last at a process's temperature, isn't tested here. Each reactant and product is at its lowest found, in a cell of its own with the whole layer.", "the_layer_alone_in_rev-vdW-DF2": {"copies_by_their_bonds": {"N to 1 Si": 3}}, "search": "The learned potential PET-MAD began 18 scans and 40 guesses with the bonds half made, tried tops in 64 further arrangements of the spectators, and refined the lowest. DFT tried 3 of its lowest paths, and a lower one may exist. Moves between sites, of the spectators too, are taken to be faster than the step.", "known_errors": ["Against 15 barriers of small molecules on Ru, Rh, Ir and NiAl, derived from measurements (three are those of functionals that match molecular beams, one of them RPBE), the mean absolute error was 0.41 eV (46% of the mean size) in rev-vdW-DF2, 0.50 (55%) in r²SCAN+rVV10, 0.35 (39%) in optB88-vdW and 0.16 (18%) in RPBE. On average rev-vdW-DF2 put the 7 from the gas 0.56 eV (77%) too low, the 5 splittings on the surface 0.29 eV (31%) too low and the 3 recombinations 0.28 eV (22%) too high. In rev-vdW-DF2, 29 differences between them of over 0.2 eV (0.87 on average) were 58% off, and 86% had the right sign. So rev-vdW-DF2 missed our pass mark (0.2 eV and 25%, with differences under 50% off and 85% right in sign). RPBE met it. Trends between faces are barely tested. No measured case had a halogen, a precursor or a large ligand, or was on Mo or a silicide.", "That check is of clean faces. Among spectators only two values were checked, water's binding among O on Ru and CO's barrier to burning among O on Rh (with 0.44 of a layer, against the measured 0.5), and the mean absolute error was 0.18 eV (20% of the mean size) in rev-vdW-DF2, 0.33 (37%) in r²SCAN+rVV10, 0.18 (21%) in optB88-vdW and 0.27 (30%) in RPBE. These are too few for a pass.", "A lower arrangement may exist. A fragment that is no step's reactant has seldom had such a start.", "Of 161 random states and tops on covered faces, a search twice as long from another seed found one lower by over 0.1 eV for 29 (18%), by 1.12 eV at most, and only a higher one for 25. It found one for 1 of the 2 that had none.", "In 14 random cases with no spin in the narrower cells, VASP's r²SCAN+rVV10 gave the saddles' heights over their two ends within 0.008 eV of this program's on average (1.0% of their mean size), and 0.04 eV at worst."], "outcome": "The top is a saddle that was converged on DFT's forces, with a negative curvature along its mode. DFT relaxations from its two sides gave the structures before and after it. Those could stop at 0.05 eV/Å, so either may be a shelf and no true minimum.", "top_above_the_reactants_eV": {"covered": {"rev-vdW-DF2": 1.09, "r²SCAN+rVV10": 1.19, "optB88-vdW": 1.09, "RPBE": 1.17, "range": "0.10 eV, 9% of their mean size (0.10 eV without RPBE)"}, "clean": {"rev-vdW-DF2": 0.99, "r²SCAN+rVV10": 1.09, "optB88-vdW": 0.99, "RPBE": 1.04}}, "top_above_the_free_molecule_eV": {"covered": {"rev-vdW-DF2": -0.23, "r²SCAN+rVV10": -0.27, "optB88-vdW": -0.27, "RPBE": 0.87, "range": "1.14 eV, 278% of their mean size (0.04 eV without RPBE)", "signs": "differ, but only by RPBE's"}, "clean": {"rev-vdW-DF2": -0.43, "r²SCAN+rVV10": -0.48, "optB88-vdW": -0.43, "RPBE": 0.36}}, "top_above_the_products_eV": {"covered": {"rev-vdW-DF2": 1.25, "r²SCAN+rVV10": 1.28, "optB88-vdW": 1.36, "RPBE": 1.41, "range": "0.16 eV, 12% of their mean size (0.11 eV without RPBE)"}, "clean": {"rev-vdW-DF2": 1.35, "r²SCAN+rVV10": 1.47, "optB88-vdW": 1.44, "RPBE": 1.5}}, "reaction_energy_eV": {"covered": {"rev-vdW-DF2": -0.16, "r²SCAN+rVV10": -0.09, "optB88-vdW": -0.26, "RPBE": -0.24, "range": "0.17 eV, 91% of their mean size (0.17 eV without RPBE)", "signs": "agree"}, "clean": {"rev-vdW-DF2": -0.37, "r²SCAN+rVV10": -0.38, "optB88-vdW": -0.45, "RPBE": -0.46}}, "rise_of_the_top_from_the_clean_face_eV": {"rev-vdW-DF2": 0.19, "r²SCAN+rVV10": 0.2, "optB88-vdW": 0.16, "RPBE": 0.51, "range": "0.35 eV, 132% of their mean size (0.04 eV without RPBE)", "signs": "agree"}, "rates": {"about": "By transition-state theory, at kT/h over the highest in free energy of the top and the two sides, with no tunnelling, diffusion or count of equivalent paths. Where two fragments meet, a constant is per site, and is to be multiplied by both coverages. The adsorbate's atoms vibrate harmonically on a rigid slab, with imaginary modes and those under 50 cm⁻¹ raised to that, which understates the entropy of what is loosely bound. They leave out the layer's own vibrations and the entropy of its arrangements.", "°C": [200, 300, 400], "forward": {"rev-vdW-DF2_zero_point_change_to_the_top_eV": -0.24, "rev-vdW-DF2_prefactor_over_the_top_at_300_°C_per_s": "5.3e+12", "log10_rate_constant_per_s": {"rev-vdW-DF2": [3.5, 5.2, 6.4], "r²SCAN+rVV10": [2.5, 4.3, 5.6], "optB88-vdW": [3.5, 5.2, 6.4], "RPBE": [2.7, 4.5, 5.8], "range": [1.0, 0.9, 0.8], "range_without_RPBE": [1.0, 0.9, 0.8]}}, "backward": {"rev-vdW-DF2_zero_point_change_to_the_top_eV": -0.06, "rev-vdW-DF2_prefactor_over_the_top_at_300_°C_per_s": "6.4e+12", "log10_rate_constant_per_s": {"rev-vdW-DF2": [0.1, 2.4, 3.9], "r²SCAN+rVV10": [-0.2, 2.1, 3.7], "optB88-vdW": [-1.0, 1.4, 3.2], "RPBE": [-1.6, 0.9, 2.7], "range": [1.7, 1.5, 1.2], "range_without_RPBE": [1.1, 1.0, 0.7]}}, "from_the_gas": {"about": "Of an ideal gas that is trapped at every collision, and then either leaves or takes this step, on 15 sites a nm². It assumes a free way to where the path begins, which may be a ready hole in the layer, so the real chance may be orders of magnitude lower.", "collisions_per_site_and_s_at_10_Pa": [12000.0, 11000.0, 10000.0], "log10_chance_per_collision_if_the_way_in_is_free": {"rev-vdW-DF2": [-0.8, -1.3, -1.6], "r²SCAN+rVV10": [-0.5, -1.0, -1.4], "optB88-vdW": [-0.5, -1.0, -1.4], "RPBE": [-12.5, -11.0, -9.9], "range": [12.0, 10.0, 8.5], "range_without_RPBE": [0.3, 0.3, 0.2]}}}, "in_rev-vdW-DF2": {"apart": {"HN(CH3)2*": "N to 1 Si", "N(CH3)2*": "N to 1 Si", "H*": "H to 1 Si"}, "along_the_path": {"before": {"eV_against_the_top_on_the_structures_mesh": -0.82, "parting_N5–H6_Å": 1.03, "bonded": "N to 1 Si"}, "top": {"eV_against_the_top_on_the_structures_mesh": 0.0, "parting_N5–H6_Å": 1.52, "bonded": "N to 1 Si; H to 1 Si"}, "after": {"eV_against_the_top_on_the_structures_mesh": -0.78, "parting_N5–H6_Å": 2.99, "bonded": "N to 1 Si; H to 1 Si"}}, "at_the_top": {"bonds_to_the_slab_Å": {"N5–Si(s)": [1.85], "H6–Si(s)": [1.72]}, "own_bonds_Å": {"C1–N5": 1.46, "N5–C7": 1.46}, "bader_charge_e": -0.66, "bader_charges_e": {"C1": 0.31, "N5": -1.29, "C7": 0.32}, "work_function_eV": {"the_layer_alone": 3.9, "with_it": 3.62}, "wavenumbers_cm-1": "1065i 94 100 134 176 243 266 277 380 500 852 907 1016 1033 1077 1136 1150 1217 1381 1408 1423 1429 1438 1449 2891 2899 2943 2953 2984 3001", "to_the_nearest_spectators_Å": ["H2–H(l) 2.33", "H4–H(l) 2.74", "H8–N(l) 2.82"], "structure_Å": "C1 0.00 0.00 2.37; H2 0.69 -0.64 2.95; H3 -0.60 -0.64 1.71; H4 -0.67 0.52 3.08; N5 0.73 0.98 1.57; H6 -0.36 1.60 0.71; C7 1.40 1.99 2.40; H8 1.98 2.67 1.77; H9 2.07 1.51 3.13; H10 0.64 2.57 2.96; Si(s) 1.42 0.56 -0.09; Si(s) -1.43 1.51 -0.62; H(l) 2.89 -1.21 2.44; H(l) -3.34 1.11 2.84; N(l) 4.50 3.94 1.72"}}, "doubts": ["The barrier to getting through the layer from the gas has no estimate here, and may be what limits this step."], "run_times": ["a search for a fragment's layers with the learned potential PET-MAD (165 atoms): 3,953 s on 16 vCPUs (AMD EPYC).", "anneals by molecular dynamics, and relaxations with a learned potential, and not DFT (111 atoms): 123 s on one shared H100.", "relaxations with a learned potential, and not DFT (111 atoms): 2 s on one shared H100.", "rev-vdW-DF2 relaxation of a slab in our DFT code, 5 runs (111 atoms): 154 to 414 s each on 16 vCPUs (AMD EPYC).", "rev-vdW-DF2 single point on a slab in our DFT code, with a search for lower electronic states, 3 runs (111 to 121 atoms): 75 to 526 s each on 16 vCPUs (AMD EPYC, Intel Xeon).", "a search for a fragment's poses with the learned potential PET-MAD (94 atoms): 674 s on 16 vCPUs (AMD EPYC).", "a search for a step's saddles with the learned potential PET-MAD, 2 runs (94 to 121 atoms): 1,584 to 1,945 s each on 16 vCPUs (AMD EPYC).", "a search for a fragment's poses among spectators with the learned potential PET-MAD (121 atoms): 389 s on 16 vCPUs (AMD EPYC).", "rev-vdW-DF2 search for a saddle and its ends in our DFT code, with the learned potential PET-MAD choosing the steps (121 atoms): 1,879 s on 16 vCPUs (Intel Xeon).", "r²SCAN+rVV10 single point on a slab in our DFT code, with a search for lower electronic states, 2 runs (111 to 121 atoms): 116 to 180 s each on 16 vCPUs (AMD EPYC).", "optB88-vdW single point on a slab in our DFT code, with a search for lower electronic states, 2 runs (111 to 121 atoms): 61 to 75 s each on 16 vCPUs (AMD EPYC, Intel Xeon).", "RPBE single point on a slab in our DFT code, with a search for lower electronic states, 2 runs (111 to 121 atoms): 40 to 78 s each on 16 vCPUs (AMD EPYC, Intel Xeon).", "rev-vdW-DF2 force constants of an adsorbate by finite differences in our DFT code, 2 runs (121 atoms): 436 to 775 s each on 16 vCPUs (AMD EPYC)."]}